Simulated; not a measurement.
{"formula": "GaAl2C", "space_group": "P6_3/mmc", "property": "electron–phonon coupling and superconductivity", "method": {"name": "Harmonic phonons and their coupling to the electrons by linear response in r²SCAN, without spin–orbit coupling, and then the isotropic Eliashberg equations, with an assumed μ* of 0.13, the conventional value (arXiv:cond-mat/9604124), which we take at the phonons' root mean square energy", "program": "dft", "known_error": "In our tests on 39 superconductors it gave 0.3 to 5.5 times the measured transition temperature, and typically 1.3 times, on 20 its λ was typically 1.5 times the value inferred from experiment, and a few metals that hardly superconduct, or don't, got transitions of up to 12 K."}, "notes": ["The mesh of phonons stands for a supercell 12 Å wide. The electrons' smearing of 0.4 eV, with which the phonons were calculated, can hide a weak charge-density wave. For the sums over the Fermi surface, the phonons and their coupling were interpolated onto a much denser mesh.", "Our own script gets the gap at 0 K, which is Δ and not 2Δ, from the isotropic transition by Mitrović's fit, the coherence length from that gap, and the penetration depth from λ and the plasma energy, as means over directions for a crystal without defects."], "caution": "Some of these results are doubtful; see the notes after them.", "values": {"electron_phonon_coupling_lambda": 0.64, "lambda_by_the_element_that_moves": {"Ga": 0.5, "Al": 0.11, "C": 0.02}, "three_lowest_branches_share_of_lambda_percent": 59, "most_strongly_coupled_share_of_the_zone_that_gives_half_of_lambda_percent": 35, "superconducting_temperature_K": 2.3, "superconducting_temperature_at_other_mu_star_K": {"0.10": 3.3, "0.16": 1.6}, "superconducting_temperature_anisotropic_K": 3.8, "superconducting_temperature_by_mcmillans_formula_K": 2.6, "superconducting_temperature_by_allen_and_dynes_formula_K": 2.7, "superconducting_gap_meV": 0.36, "gap_spread_percent": 150, "london_penetration_depth_nm": 45, "coherence_length_nm": 370, "sommerfeld_coefficient_with_phonon_enhancement_mJ_per_K2_per_mol_of_formula_units": 2.3, "states_of_both_spins_at_fermi_level_per_eV_per_atom": 0.15, "plasma_energy_eV": 5.6, "root_mean_square_fermi_speed_1e6_m_per_s": 1.05, "coupling_weighted_logarithmic_mean_phonon_energy_meV": 11, "coupling_weighted_root_mean_square_phonon_energy_meV": 19, "lambda_times_mean_square_phonon_energy_meV2": 240, "phonon_energy_below_which_half_of_lambda_lies_meV": 8.6, "highest_phonon_energy_meV": 99}, "structure": {"cell": {"a": 3.053, "c": 13.224}, "sites": [["Ga", "2c", "1/3", "2/3", 0.25], ["Al", "4f", "1/3", "2/3", 0.5784], ["C", "2a", 0, 0, 0]], "relaxed_in": "r²SCAN", "starting_structure": "a calculated one from the Alexandria database"}, "ground_state": {"method": "r²SCAN", "program": "dft", "energy_above_hull_meV_per_atom": 80, "magnetic_order": "none"}, "notes_on_the_results": {"notes": ["The anisotropic transition temperature is from equations that let the gap vary over the Fermi surface, and follow the density of states away from the Fermi level. At a quarter of that temperature, the middle 90% of the states at the Fermi level have gaps of 0.23 to 0.83 meV, a spread of 145% of their mean. Those gaps fall into two groups, with about 80% of the states near 0.32 and the rest near 0.76 meV.", "The isotropic gap and coherence length may be far off in a crystal with two groups of gaps.", "With an eighth of the points on the mesh for the Fermi surface, λ comes out 1% higher, and the transition within 0.1 K. The full mesh's density of states is within 3% of the converged one. The phonons' own mesh wasn't refined. At q = (0, 0, 0.5) and q = (0.5, 0, 0.5) in the reciprocal axes of the cell that is given, where a distortion would double the primitive cell, the phonons are merely interpolated, so an instability there could be missed."]}, "run_times": {"this_property": ["r²SCAN single point, 2 runs (8 atoms): 3 s (128 k-points) and 5 s (1,024 k-points) on 4 vCPUs (AMD EPYC).", "r²SCAN relaxation (8 atoms, 432 k-points, 5 steps): 5 s on 16 vCPUs (AMD EPYC).", "r²SCAN DFPT electron–phonon coupling with its ground state, Boltzmann resistivity and Eliashberg equations (8 atoms, 432 k-points, 16-point q-mesh, 8,192-point fine k- and q-mesh): 19 min on 16 vCPUs (AMD EPYC).", "Together these used 5.0 vCPU-hours."]}}